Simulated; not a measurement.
{"formula": "KTlSnF6", "space_group": "P-31c", "property": "Bader charges", "method": {"name": "r²SCAN, with Bader's analysis of the density", "program": "our DFT code", "known_error": "In our tests on over 100 crystals, our DFT code's and VASP's mean charges of an element differed by 0.01 e in the median, and by about 0.3 e at most, in perchlorates, where our DFT code's match a calculation with all the electrons."}, "notes": ["A Bader charge is not an oxidation state: in a salt it's usually smaller, and in an alloy it also counts how the atoms share the space.", "Our own script averages the atoms' charges, and gives any maximum of the density on a bond between two like atoms of a non-metal or metalloid to those atoms.", "The values leave out spin–orbit coupling.", "The remaining notes are on the crystal's structure and ground state.", "Without spin–orbit coupling, the gap in r²SCAN of a halide of Tl or Pb is typically about 10% too narrow.", "With spin–orbit coupling a gap in r²SCAN is usually too narrow, so it needn't be nearer the real one than the gap without."], "structure": {"cell": {"a": 6.466, "c": 9.577}, "sites": [["K", "2c", "1/3", "2/3", 0.25], ["Tl", "2b", 0, 0, 0], ["Sn", "2d", "2/3", "1/3", 0.25], ["F", "12i", 0.0779, 0.414, 0.635]], "relaxed_in": "r²SCAN", "starting_structure": "a calculated one from the Alexandria database"}, "values": {"mean_charges_e": {"K": 0.91, "Tl": 0.92, "Sn": 2.82, "F": -0.78}, "mean_basin_volumes_Å3": {"K": 21.0, "Tl": 33.5, "Sn": 9.4, "F": 17.8}}, "ground_state": {"method": "r²SCAN", "program": "our DFT code", "energy_above_hull_meV_per_atom": 31, "magnetic_order": "none"}, "run_times": {"this_property": ["Our DFT code, r²SCAN single point with Bader charges (18 atoms, 144 k-points): 29 s on 4 vCPUs (Intel Xeon)."]}}